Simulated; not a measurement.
{"formula": "V3CP", "space_group": "Cmcm", "property": "dilute substitutional solute", "of": {"solute": "Al"}, "method": {"name": "r²SCAN supercell, relaxed in a fixed cell and corrected for its strain", "program": "dft", "known_error": "In pure non-magnetic metals, plain r²SCAN missed 22 measured heats of solution by 0.13 eV on average and up to 0.5, 32 changes of volume by 0.6 Å³ and up to 3.8, with transition metals' the worst, and 18 bindings with a vacancy by 0.07 eV and up to 0.2, and all three heats at saturation were 0.3 to 0.7 eV too high; no compound was checked."}, "notes": ["One atom of Al took the place of one of P or V or C in a supercell of 60 atoms that repeats every 9.3 Å, and the atoms were relaxed in the fixed cell. Each of four unlike sites was calculated.", "An element's sites are numbered in the order in which the structure lists them."], "caution": "Some of these results are doubtful; see the notes after them.", "values": {"replaces": "P", "heat_of_solution_from_its_element_eV": -0.03, "chemical_potential_of_the_replaced_atom_for_that_heat_from_its_element_eV": -1.99, "heat_of_solution_at_saturation_eV": 0.71, "change_of_volume_Å3_per_solute_atom": 3.7}, "structure": {"cell": {"a": 3.108, "b": 9.623, "c": 7.479}, "sites": [["V", "4c", 0, 0.0641, 0.25], ["V", "8f", 0, 0.3648, 0.0551], ["C", "4a", 0, 0, 0], ["P", "4c", 0, 0.746, 0.25]], "relaxed_in": "r²SCAN", "starting_structure": "a calculated one from the Materials Project"}, "ground_state": {"method": "r²SCAN", "program": "dft", "energy_above_hull_meV_per_atom": 11, "magnetic_order": "none"}, "notes_on_the_results": {"notes": ["Its heat of solution on P is −0.03 eV, counted from fcc Al (space group Fm-3m), so dissolving it gives off heat. That is for the growth of the host that favours the solute most, with a chemical potential, counted from the element at 0 K, of −1.99 eV for P, in equilibrium with solid V₆C₅ from the Materials Project, solid V₃P from the Materials Project and solid V₁₈C₂P₉ from the Materials Project. The heat would be 1.01 eV on V1, 1.32 eV on V2 and 3.72 eV on C, in the growth that favours each. At saturation the heat on P is 0.71 eV, with chemical potentials, counted from the elements at 0 K, of −0.74 eV for Al and −1.99 eV for P, in equilibrium with solid V₆C₅ from the Materials Project, solid V₃P from the Materials Project, solid V₁₈C₂P₉ from the Materials Project and solid V₁₂Al₃C₈ from the Materials Project. The higher the heat at saturation, the less dissolves.", "With the Al on P, relaxing moves the nearest atoms: 8 V by 0.09 Å outwards on average. The Al ends 0.04 Å off the site, and as nearest neighbours has 9 V at 2.48 to 2.96 Å. By the cell's stress and the host's bulk modulus, each atom of Al would swell the crystal by 3.7 Å³, or 33% of a mean atom's volume. For the fixed cell's strain, 0.01 eV has been taken off its energy there. This state has no moments, and no run started with one on the solute.", "On V1 the Al would change the volume by +1.4 Å³, and has 2 C at 1.94 Å and 2 P at 2.52 Å. On V2 it would change the volume by +1.8 Å³, and has 2 C at 2.06 Å and 2 P at 2.47 Å. On C it would change the volume by +14.3 Å³, ends 0.70 Å off the site, and has 6 V at 2.24 to 2.51 Å and 1 P at 2.38 Å.", "No site between the atoms was calculated. Each cell was relaxed again after the Al had been pushed 0.3 Å off its place, so that no symmetry could hold it. That lowered the cell's energy by 0.41 eV for the lone Al on C, and the results above are for that form. A lower form may still have been missed. Zero-point motion and the entropy of vibrations are left out."]}, "run_times": {"this_property": ["Choice of a supercell: 2 s on 16 vCPUs (Intel Xeon).", "r²SCAN single point, 13 runs: from 23 s (10 atoms, 1,440 k-points) to 4.5 min (60 atoms, 240 k-points) on 16 vCPUs, summing to 19 min.", "r²SCAN relaxation in a fixed cell, 13 runs (60 atoms, 3×3×3 k-mesh): from 17 s (5 steps) to 2.9 min (9 steps) on 16 vCPUs, summing to 13 min.", "Together these used 8.6 vCPU-hours.", "Its runs, timed or not, include those on the perfect crystal, but not any shared ones behind its elements' energies and its competing phases."]}}